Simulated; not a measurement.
{"formula": "NdPt", "space_group": "Cmcm", "property": "relaxed structure and formation energy", "method": {"name": "r²SCAN", "program": "our DFT code", "known_error": "On compounds of trivalent lanthanides with 4f in the core in our tests, it missed measured volumes by 1.5% and five formation enthalpies by 0.1 eV per atom on average."}, "notes": ["A learned potential took the relaxation's first steps, and DFT finished it. No distortion of lower symmetry was looked for, except any that an order of spins or orbitals brings, so the crystal may be unstable against one.", "The values with spin–orbit coupling rest on a further run, with no atom moved. All the others leave it out. In our tests on six compounds, our DFT code and VASP differed by 0.01 eV per atom on average in the coupling's effect on the formation energy.", "The hull is built from a list of measured and predicted phases of these elements, in the same method. Most of those were relaxed by a learned potential and then loosely by DFT, which in a few left the potential's cell as it was.", "The states at the Fermi level are averaged over about 0.1 eV.", "The formation energy is relative to double hcp Nd and fcc Pt.", "A real form can lie above another if it is made at high pressure or temperature. DFT can also misrank two forms, as r²SCAN puts rutile above anatase, and hcp Co above bcc.", "Nd is calculated as trivalent, with its 4f electrons held in the core, so their moment and levels are left out. Its PAW file is pslibrary's, regenerated with an added f projector that was set by agreement with VASP.", "Holding 4f in the core leaves false steps in formation energy from one lanthanide to the next. The energy above the hull mostly cancels these steps. A frozen 4f shell overstates the lanthanides' contraction. In our r²SCAN tests against measured cells, insulators' volumes were typically 2% too large with Pr or Nd and 1 to 2% too small with Dy to Tm, against 0.5% too large with Y, La or Lu.", "Its values with spin–orbit coupling are our DFT code's without it, plus the changes that VASP finds in r²SCAN, since our DFT code can't add it with our PAW files that hold 4f electrons in the core."], "values": {"formation_energy_eV_per_atom": -1.246, "energy_above_hull_meV_per_atom": 6, "band_gap_eV": 0.0, "states_at_fermi_level_per_eV_per_atom": 0.64, "unenhanced_sommerfeld_coefficient_mJ_per_K2_per_mol_of_atoms": 1.5, "density_g_per_cm3": 11.69, "volume_Å3_per_atom": 24.1, "magnetic_order_without_4f_moments": "none", "formation_energy_with_spin_orbit_eV_per_atom": -1.227, "band_gap_with_spin_orbit_eV": 0.0, "states_at_fermi_level_with_spin_orbit_per_eV_per_atom": 0.64, "dimensions_of_bonding": 3, "is_polar": false, "nearest_neighbours_Å": {"Pt–Pt": 2.96, "Nd–Pt": 2.99}, "neighbours": {"Nd": "7 Pt (1 at 2.99, 4 at 3.04 and 2 at 3.13 Å) and 8 Nd (2 at 3.74, 4 at 3.87 and 2 at 3.92 Å)", "Pt": "2 Pt at 2.96 Å and 7 Nd (1 at 2.99, 4 at 3.04 and 2 at 3.13 Å)"}, "lowest_mixture_of_other_formulas": [{"formula": "Nd5Pt6", "space_group": "Cmmm", "share_of_atoms": 0.55, "formation_energy_eV_per_atom": -1.192, "structure_is_from": "Alexandria"}, {"formula": "Nd5Pt4", "space_group": "Pnma", "share_of_atoms": 0.45, "formation_energy_eV_per_atom": -1.111, "structure_is_by_analogy": true}], "energy_above_that_mixture_meV_per_atom": -90}, "measured": ["Measured at an unlisted temperature: a = 3.846 Å, b = 10.769 Å and c = 4.542 Å (Castets et al., Solid State Communications 44, 1329, 1982; COD 1523379). The relaxed volume is 2.5% larger. In the measured cell, the relaxed fractional coordinates put every atom within 0.07 Å of its measured place.", "The measured magnetic order is ferromagnetic, at 4.2 K, by neutron diffraction, on a polycrystal (Castets et al., Solid State Communications, 1982). The calculation holds the 4f electrons of Nd in the core, and so leaves out their moments.", "The measured ordered moment of its Nd atoms is 2.34 ± 0.2 μB, at 4.2 K, by neutron diffraction, on a polycrystal (Castets et al., Solid State Communications, 1982). The calculation holds the 4f electrons of Nd in the core, and so leaves out their moments.", "The measured Curie temperature is 23 K, from the a.c. susceptibility, on a polycrystal (Castets et al., Solid State Communications, 1982). The calculation holds the 4f electrons of Nd in the core, and so leaves out their moments.", "The measured direction of the moments is in the plane of the 3.85 and 4.54 Å axes, 22° from the 3.85 Å axis, at 4.2 K, by neutron diffraction, on a polycrystal (Castets et al., Solid State Communications, 1982). The calculation holds the 4f electrons of Nd in the core, and so leaves out their moments.", "The measured effective moment of the f ion is 3.68 μB, fitted above 180 K, from the magnetic susceptibility, on a polycrystal (Castets et al., Solid State Communications, 1982).", "A real order can be non-collinear, or repeat over a longer distance than any of the few arrangements that are calculated.", "An ordered moment that is measured by neutrons includes the orbital part, and in an antiferromagnet is lowered by zero-point fluctuations of the spins, while a calculated one is the spin within a sphere.", "Measured on NdPt (phase not stated): formation enthalpy -208.8 kJ/mol (298 K, high temperature calorimetry).", "Measured on NdPt (Pnma): formation enthalpy -208.8 kJ/mol (direct synthesis calorimetry at 1477 K).", "Measured: volume 23.51 Å³/atom (diffraction)."], "structure": {"cell": {"a": 3.915, "b": 10.852, "c": 4.538}, "sites": [["Nd", "4c", 0, 0.1372, 0.25], ["Pt", "4c", 0, 0.4124, 0.25]], "relaxed_in": "r²SCAN", "before_relaxation": {"source": "a measured one from the Crystallography Open Database", "space_group": "Cmcm", "cell": {"a": 3.846, "b": 10.769, "c": 4.542}, "sites": [["Nd", "4c", 0, 0.131, 0.25], ["Pt", "4c", 0, 0.416, 0.25]]}}, "notes_on_the_results": {"notes": ["The crystal lies 6 meV per atom above another structure of this formula, one from the Materials Project in space group Pnma. That structure has a formation energy of −1.251 eV per atom and 24.1 Å³ per atom, and is listed with 8 atoms in its primitive cell. On its own mesh of k-points, that structure's gap is zero in r²SCAN. The Materials Project or the COD lists a sample in that space group.", "The relaxed crystal is itself among the listed phases, one from the Materials Project, and the Materials Project or the COD lists a sample in its space group.", "No lower state came from starting with parallel or opposed spins."]}, "run_times": {"relaxation_and_ground_state": ["Our DFT code, r²SCAN single point, 9 runs: from 4 s (4 atoms, 320 k-points, light settings) to 70 s (8 atoms, 160 k-points, spin-polarised, light settings) on 4 vCPUs, summing to 3.3 min.", "Our DFT code, r²SCAN single point, 2 runs (8 atoms, 192 k-points, spin-polarised, light settings): 10 to 11 s each on 16 vCPUs (AMD EPYC).", "Our DFT code, r²SCAN relaxation (4 atoms, 420 k-points, 6 steps): 51 s on 4 vCPUs (Intel Xeon).", "Our DFT code, r²SCAN relaxation (4 atoms, 2,160 k-points, 7 steps): 34 s on 16 vCPUs (AMD EPYC).", "Our DFT code, r²SCAN single point with band energies (4 atoms, 480 k-points, bands at 369 k-points): 14 s on 4 vCPUs (AMD EPYC)."]}}